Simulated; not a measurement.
{"material": "amorphous SiO₂/largely crystalline HfO₂ with an oxide layer of Pr, at 3.6×10¹⁴ cations/cm²", "family": "thinner and thicker dipole layers between amorphous silica and largely crystalline hafnia", "design": {"dopant": "Pr", "codopant": null, "share": 50, "cations": 4}, "added_cations_1e14_per_cm2": {"Pr": 3.63}, "method": "Learned potentials made this structure. NEP89 quenched the two films, and PET-MAD relaxed them, and then, with every mass set to 25 u, melted the middle of the stack at 5000 K, held it at 3200 K for 4.5 ps, cooled it to 1400 K in 9 ps and then to 100 K, and relaxed it. r²SCAN in our DFT code at 500 eV (PAW, Γ point, dipole correction) then relaxed it for up to 12 steps, towards 0.12 eV/Å. Atoms tagged 0 stayed where the potentials put them, and those tagged 2 moved as one body. The undoped stacks' and crystalline oxides' values were calculated beforehand in our DFT code, with the same PAW files. A threshold shift is the vacuum step of a blank, which is the same stack with a layer of HfO₂, less this stack's. The learned potential is poor for open 4f shells, so it melted La in place of Pr, and only the DFT relaxation tells the two apart. There Pr is trivalent, with its 4f electrons held in the core, so their levels are left out of the gap. The blank's layer has as many cations as this one. What HSE06 adds to the blank is taken from a blank with eight. No cell was tested for whether bonds still join the silica to the hafnia.", "check_against_measurements": "At this dose the method failed its check. With La, Al and Y, mean shifts from the blank were 0.165 V off, where predicting no shift gives 0.166, though the three came out in the measured order. From the stack with no layer, which wasn't the check's zero, they were 0.05 V off. The measured values were interpolated or scaled from other doses, and the other elements and quantities are unchecked at this one. No measured shift was compared for Pr.", "limits": "There is no silicon channel, gate metal or fixed charge, and the layer was put at the interface by hand. The potentials have no explicit long-range electrostatics. PET-MAD's energies favour large dipoles more than r²SCAN's do, so it probably exaggerates differences between layers. The slab's free faces can set its gap. The melt's height is fixed by an assumed volume for each oxide, which the added thickness mostly repeats.", "note": "This is one small glass. Its step scatters from glass to glass by 0.6 to 1.2 V, depending on the layer, so only the mean of many is a prediction. A state's shares are as our DFT code divides it among the atoms, and another division would give other shares.", "caution": "Some of these results are doubtful; see the notes after them.", "zero_of_the_shifts": "The blank only adds HfO₂ to HfO₂, which should shift nothing, yet its vacuum step lies 0.21 ± 0.05 V from that of the stack with no layer, for an unknown cause. So the zero of these shifts is unsure by about that much, and those from the blank were mostly more negative than the measured ones.", "threshold_shift_of_all_cells_V": {"mean": -0.309, "standard_error": 0.072, "cells": 127, "mean_from_the_stack_with_no_layer": -0.095}, "r2SCAN": {"vacuum_step_hafnia_less_silica_eV": -2.405, "slab_gap_eV": 3.231, "highest_filled_state_shares": {"O": 0.95, "Si": 0.03, "Hf": 0.0, "Pr": 0.02}, "lowest_empty_state_shares": {"O": 0.4, "Si": 0.0, "Hf": 0.6, "Pr": 0.0}, "threshold_shift_V": 1.286, "largest_force_left_eV_per_angstrom": 0.095, "dopants": {"Pr": {"effective_coordination_number": 5.79, "oxygen_bond_angstrom": 2.422, "share_of_its_oxygens_on_Si": 0.5, "share_of_its_oxygens_on_Hf": 0.7}}, "Si_O_Si_bridges": 41, "oxygens_on_one_Si": 14, "O_O_bonds": 0}, "HSE06_on_that_structure": {"vacuum_step_hafnia_less_silica_eV": -2.576, "slab_gap_eV": 4.257}, "structure_from_the_learned_potentials": {"cell_angstrom": [10.5, 10.5, 28.0], "elements": "O O O O Si O O Si O O O Si O O Si O O Si O O O O O O O O O O Si O Si O Si O O Si O Si O O O O Si O Si O O Si O O Si Si Si O O Si O O O O O Si Si O Si Si O Si Si Si O O O O O O O O O O O Hf Hf O Hf Hf O O O O O O O O O O O O O Hf O Hf O Hf O O O Hf O O O O Hf O O O O O Hf O Hf O Hf Hf Hf Hf Hf Hf Hf Hf O O O Hf Hf O O Hf O O O Hf O Hf O O O O O Pr Pr O Pr Pr", "tags": "1011110101001111001100110100100110001000100101010101011100000001010010011121111122212121112221212222221212111222111122121121111121221222222211121111111111", "positions_angstrom": [[1.188, 2.154, 9.744], [8.316, 8.392, 5.618], [4.966, 3.811, 15.244], [4.935, 8.996, 14.033], [9.886, 3.569, 11.826], [7.322, 5.552, 12.473], [6.318, 6.711, 5.439], [5.632, 8.165, 15.269], [1.421, 1.264, 5.693], [6.327, 10.262, 10.606], [6.534, 1.057, 6.118], [5.37, 5.598, 6.131], [3.91, 9.811, 10.413], [4.148, 5.043, 9.85], [7.564, 9.542, 11.317], [2.836, 1.016, 12.104], [9.181, 1.003, 5.759], [1.27, 0.757, 8.99], [8.074, 0.036, 12.473], [8.294, 4.074, 14.56], [0.269, 9.429, 5.894], [5.67, 9.144, 5.926], [7.484, 8.062, 11.996], [3.618, 7.302, 9.634], [2.613, 5.385, 7.734], [6.041, 6.633, 10.478], [7.86, 4.992, 8.295], [8.038, 2.604, 7.476], [4.473, 6.429, 10.793], [3.978, 0.631, 5.894], [2.709, 4.539, 6.35], [8.705, 6.216, 10.225], [2.612, 10.122, 11.307], [3.137, 3.019, 6.647], [5.168, 0.045, 8.191], [8.206, 8.943, 8.518], [1.392, 10.11, 10.181], [0.126, 0.5, 6.276], [1.202, 4.577, 5.757], [2.591, 0.856, 8.063], [4.711, 1.847, 10.145], [9.595, 8.329, 7.939], [6.825, 8.054, 6.2], [4.016, 6.409, 12.304], [2.78, 1.459, 6.562], [4.687, 8.587, 16.668], [8.992, 4.563, 5.956], [7.47, 6.611, 11.231], [10.44, 6.802, 5.965], [5.332, 6.594, 15.086], [10.389, 5.257, 6.438], [3.24, 8.929, 14.012], [3.793, 6.082, 8.574], [2.974, 10.251, 14.957], [9.715, 3.884, 10.242], [8.178, 1.462, 13.248], [3.939, 5.173, 5.462], [8.042, 10.459, 7.952], [7.034, 8.044, 7.829], [0.086, 0.824, 7.889], [4.993, 6.322, 7.531], [9.786, 8.22, 6.324], [7.77, 4.099, 6.946], [8.522, 9.141, 10.068], [9.235, 4.966, 9.165], [5.018, 0.327, 9.798], [6.305, 4.276, 6.287], [5.329, 0.082, 6.568], [8.475, 5.386, 13.608], [7.97, 1.132, 6.841], [10.423, 5.112, 8.073], [2.551, 9.018, 12.546], [2.534, 2.454, 15.328], [9.844, 3.42, 18.977], [5.774, 6.949, 22.507], [9.802, 4.975, 12.753], [5.004, 3.37, 18.74], [9.867, 5.344, 16.665], [4.815, 1.54, 16.673], [7.402, 2.124, 17.139], [8.537, 1.697, 20.744], [1.817, 8.694, 22.133], [4.403, 10.446, 21.034], [2.572, 5.17, 15.527], [9.65, 3.448, 21.034], [3.418, 3.376, 16.841], [5.815, 5.192, 20.551], [7.054, 4.953, 16.905], [7.145, 10.292, 18.315], [7.076, 8.55, 15.87], [8.216, 6.944, 22.559], [2.964, 10.445, 22.558], [3.288, 5.196, 20.746], [1.64, 6.668, 18.038], [0.523, 6.947, 22.505], [1.701, 3.763, 17.879], [5.774, 3.445, 22.509], [0.566, 8.694, 20.548], [2.965, 3.445, 22.561], [1.816, 5.195, 22.133], [8.216, 10.445, 22.557], [7.069, 8.694, 22.134], [6.775, 1.822, 14.065], [1.817, 1.693, 22.133], [8.566, 6.646, 14.581], [0.565, 5.196, 20.547], [10.22, 10.445, 18.76], [3.101, 6.931, 16.762], [7.116, 7.068, 18.215], [3.287, 1.696, 20.745], [8.539, 8.694, 20.744], [8.536, 5.196, 20.743], [8.465, 6.762, 16.562], [9.675, 8.416, 16.821], [4.614, 7.089, 18.924], [4.16, 5.29, 17.33], [8.215, 3.447, 22.561], [5.815, 1.687, 20.551], [5.791, 5.39, 18.421], [0.564, 1.686, 20.549], [3.966, 5.359, 14.086], [2.488, 1.411, 17.916], [7.067, 1.693, 22.135], [5.969, 8.672, 18.43], [3.378, 10.478, 16.96], [0.3, 5.147, 18.376], [0.613, 1.889, 18.41], [6.857, 3.329, 15.659], [4.402, 3.446, 21.037], [5.96, 1.49, 18.389], [2.965, 6.945, 22.559], [5.815, 8.693, 20.551], [2.161, 8.973, 17.419], [9.653, 10.446, 21.032], [7.068, 5.195, 22.135], [3.287, 8.695, 20.744], [0.524, 3.447, 22.503], [4.402, 6.947, 21.034], [5.775, 10.446, 22.507], [0.524, 10.446, 22.505], [4.592, 10.367, 18.794], [0.441, 8.511, 18.374], [8.608, 2.616, 12.187], [9.653, 6.946, 21.032], [2.817, 7.576, 14.795], [9.772, 6.905, 18.96], [9.308, 1.305, 14.388], [0.766, 3.022, 12.411], [10.348, 1.754, 16.649], [8.728, 0.112, 16.407], [0.405, 3.179, 14.822], [3.714, 3.762, 12.948], [2.859, 3.088, 10.781], [4.233, 1.712, 13.822]]}, "structure_after_r2SCAN": {"cell_angstrom": [10.5, 10.5, 28.0], "elements": "O O O O Si O O Si O O O Si O O Si O O Si O O O O O O O O O O Si O Si O Si O O Si O Si O O O O Si O Si O O Si O O Si Si Si O O Si O O O O O Si Si O Si Si O Si Si Si O O O O O O O O O O O Hf Hf O Hf Hf O O O O O O O O O O O O O Hf O Hf O Hf O O O Hf O O O O Hf O O O O O Hf O Hf O Hf Hf Hf Hf Hf Hf Hf Hf O O O Hf Hf O O Hf O O O Hf O Hf O O O O O Pr Pr O Pr Pr", "tags": "1011110101001111001100110100100110001000100101010101011100000001010010011121111122212121112221212222221212111222111122121121111121221222222211121111111111", "positions_angstrom": [[1.194, 2.14, 9.755], [8.316, 8.392, 5.618], [5.115, 3.601, 15.1], [5.109, 8.762, 13.842], [9.99, 3.438, 11.707], [7.349, 5.409, 12.381], [6.318, 6.711, 5.439], [5.81, 7.964, 15.096], [1.421, 1.264, 5.693], [6.323, 10.14, 10.651], [6.534, 1.057, 6.118], [5.37, 5.598, 6.131], [3.905, 9.77, 10.316], [4.157, 5.009, 9.829], [7.584, 9.421, 11.316], [2.835, 0.922, 12.031], [9.181, 1.003, 5.759], [1.27, 0.757, 8.99], [8.19, -0.121, 12.444], [8.384, 3.906, 14.386], [0.269, 9.429, 5.894], [5.67, 9.144, 5.926], [7.503, 7.949, 12.004], [3.646, 7.28, 9.652], [2.613, 5.385, 7.734], [6.089, 6.583, 10.414], [7.86, 4.992, 8.295], [8.038, 2.604, 7.476], [4.532, 6.384, 10.756], [3.978, 0.631, 5.894], [2.709, 4.539, 6.35], [8.762, 6.196, 10.223], [2.618, 10.039, 11.23], [3.137, 3.019, 6.647], [5.168, 0.045, 8.191], [8.206, 8.943, 8.518], [1.379, 10.065, 10.139], [0.126, 0.5, 6.276], [1.202, 4.577, 5.757], [2.591, 0.856, 8.063], [4.828, 1.78, 10.217], [9.595, 8.329, 7.939], [6.825, 8.054, 6.2], [4.116, 6.349, 12.273], [2.78, 1.459, 6.562], [4.849, 8.389, 16.472], [8.992, 4.563, 5.956], [7.497, 6.532, 11.193], [10.44, 6.802, 5.965], [5.528, 6.382, 14.985], [10.389, 5.257, 6.438], [3.409, 8.718, 13.841], [3.793, 6.082, 8.574], [3.185, 10.057, 14.774], [9.731, 3.826, 10.163], [8.254, 1.346, 13.114], [3.939, 5.173, 5.462], [8.042, 10.459, 7.952], [7.034, 8.044, 7.829], [0.086, 0.824, 7.889], [4.993, 6.322, 7.531], [9.786, 8.22, 6.324], [7.77, 4.099, 6.946], [8.532, 9.07, 10.066], [9.235, 4.966, 9.165], [5.065, 0.265, 9.799], [6.305, 4.276, 6.287], [5.329, 0.082, 6.568], [8.55, 5.228, 13.461], [7.97, 1.132, 6.841], [10.423, 5.112, 8.073], [2.65, 8.878, 12.422], [2.673, 2.267, 15.151], [10.037, 3.146, 18.746], [5.992, 6.669, 22.272], [9.873, 4.853, 12.614], [5.213, 3.093, 18.535], [10.076, 5.051, 16.41], [5.017, 1.275, 16.425], [7.593, 1.842, 16.917], [8.755, 1.417, 20.51], [2.035, 8.414, 21.898], [4.621, 10.166, 20.799], [2.733, 4.988, 15.392], [9.869, 3.167, 20.799], [3.598, 3.116, 16.652], [6.033, 4.912, 20.316], [7.254, 4.67, 16.739], [7.356, 10.045, 18.135], [7.222, 8.385, 15.765], [8.434, 6.663, 22.324], [3.182, 10.165, 22.323], [3.506, 4.916, 20.51], [1.818, 6.427, 17.88], [0.742, 6.667, 22.27], [1.856, 3.505, 17.643], [5.992, 3.165, 22.274], [0.784, 8.413, 20.313], [3.183, 3.165, 22.326], [2.034, 4.915, 21.898], [8.434, 10.164, 22.322], [7.287, 8.414, 21.899], [6.798, 1.708, 13.809], [2.035, 1.413, 21.898], [8.65, 6.474, 14.451], [0.783, 4.916, 20.312], [10.397, 10.18, 18.544], [3.301, 6.706, 16.628], [7.305, 6.802, 18.028], [3.506, 1.416, 20.51], [8.757, 8.414, 20.509], [8.754, 4.916, 20.508], [8.672, 6.496, 16.419], [9.877, 8.158, 16.602], [4.799, 6.862, 18.681], [4.308, 5.023, 17.194], [8.433, 3.166, 22.326], [6.033, 1.407, 20.316], [5.974, 5.127, 18.197], [0.782, 1.406, 20.314], [4.113, 5.191, 13.964], [2.744, 1.204, 17.749], [7.285, 1.413, 21.9], [6.187, 8.426, 18.177], [3.572, 10.236, 16.765], [0.489, 4.878, 18.146], [0.844, 1.631, 18.186], [6.998, 3.067, 15.464], [4.62, 3.166, 20.802], [6.154, 1.226, 18.156], [3.183, 6.665, 22.324], [6.034, 8.413, 20.316], [2.343, 8.745, 17.236], [9.871, 10.166, 20.797], [7.286, 4.915, 21.9], [3.506, 8.415, 20.509], [0.742, 3.167, 22.268], [4.621, 6.667, 20.799], [5.993, 10.166, 22.272], [0.742, 10.165, 22.27], [4.8, 10.105, 18.576], [0.629, 8.246, 18.147], [8.734, 2.443, 12.029], [9.871, 6.666, 20.797], [3.004, 7.38, 14.659], [9.932, 6.62, 18.712], [9.293, 1.261, 14.341], [0.868, 2.936, 12.352], [10.641, 1.424, 16.431], [8.936, -0.137, 16.271], [0.512, 3.048, 14.719], [3.835, 3.643, 12.814], [2.97, 3.008, 10.726], [4.342, 1.551, 13.665]]}, "notes_on_the_results": {"known_limit": "Where our DFT code holds a lanthanide's 4f shell in the core, it uses pslibrary's PAW files with an added f projector. That projector was set by agreement with VASP, so a repeat in VASP isn't wholly independent. "}, "run_times": ["melt and quench of 2 cells with the learned potential PET-MAD, 64 runs (154 atoms): 2,975 to 7,373 s each on 4 vCPUs (AMD EPYC, Intel Xeon).", "r²SCAN relaxation in our DFT code, 128 runs (154 atoms): 126 to 710 s each on 16 vCPUs (AMD EPYC, Intel Xeon).", "HSE06 single point in our DFT code, 4 runs (154 atoms): 412 to 942 s each on 16 vCPUs (AMD EPYC, Intel Xeon)."]}